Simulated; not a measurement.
{"formula": "C14H30CoN2O16", "space_group": "P-1", "property": "magnetic ordering temperature, exchange couplings and magnons", "method": {"name": "r²SCAN+U+rVV10 (U = 2.3 eV on Co) fit to collinear orders' energies, with a classical Monte Carlo", "program": "The DFT code and UppASD 6.0.2", "known_error": "On oxides and fluorides with a U it was mostly too low, and came within a quarter of the measured ordering temperature for 7 of 9 in our first test but only 1 of 11 in a second, where it gave 0.1 to 2 times the measured one, and it was far too high for a ferromagnetic iodide."}, "notes": ["These values belong to the calculated collinear order, which may well not be the real one, and another order would have others.", "The couplings are from the energies of collinear orders, with the relaxed crystal held. 14 runs were made, in cells of up to 126 atoms. The k-meshes have 12 points.", "The Curie–Weiss temperature is much rougher than an ordering temperature, and can have the wrong sign where couplings compete.", "With the same couplings, quantum spins S would have mean-field and Curie–Weiss temperatures (S + 1)/S times as large as these classical ones.", "With a U the couplings and magnons may still be too strong. Classical spins order too low, which can hide that in the temperature.", "The remaining notes are on the crystal's structure and ground state.", "In our tests on oxides, the gap in r²SCAN with a U missed measured ones by 0.5 eV on average, and was about as often too wide as too narrow.", "r²SCAN+U+rVV10 can choose the wrong magnetic order, or give one to a crystal that really has none."], "caution": "Some of these results are doubtful; see the notes after them.", "structure": {"cell": {"a": 6.631, "b": 8.567, "c": 9.851, "alpha": 103.53, "beta": 100.2, "gamma": 105.62}, "sites": [["N", "2i", 0.1739, 0.0521, 0.6289], ["H", "2i", -0.0082, 0.1915, 0.7241], ["H", "2i", -0.0126, 0.4636, 0.8991], ["H", "2i", 0.0806, 0.251, 0.5796], ["H", "2i", 0.1266, 0.9638, 0.6829], ["H", "2i", 0.2054, 0.2801, 0.9508], ["H", "2i", 0.2899, 0.8525, 0.0027], ["H", "2i", 0.219, 0.5483, 0.8875], ["H", "2i", 0.2714, 0.0786, 0.4425], ["H", "2i", 0.3148, 0.9056, 0.4978], ["H", "2i", 0.3524, 0.9946, 0.1574], ["H", "2i", 0.3299, 0.7651, 0.1964], ["H", "2i", 0.3264, 0.1384, 0.6897], ["H", "2i", 0.382, 0.5701, 0.4906], ["H", "2i", 0.3661, 0.6122, 0.2497], ["H", "2i", 0.3779, 0.2117, 0.0218], ["Co", "1a", 0, 0, 0], ["C", "2i", 0.0125, 0.1429, 0.6172], ["C", "2i", 0.055, 0.4152, 0.3795], ["C", "2i", 0.1249, 0.3201, 0.2576], ["C", "2i", 0.1627, 0.6235, 0.6162], ["C", "2i", 0.2008, 0.9745, 0.4839], ["C", "2i", 0.2141, 0.5396, 0.4949], ["C", "2i", 0.3452, 0.7503, 0.7392], ["O", "2i", 0.0228, 0.161, 0.2067], ["O", "2i", 0.1293, 0.451, 0.9108], ["O", "2i", 0.2318, 0.8976, 0.0828], ["O", "2i", 0.2408, 0.1752, 0.9472], ["O", "2i", 0.2772, 0.4002, 0.2171], ["O", "2i", 0.3599, 0.7311, 0.864], ["O", "2i", 0.4127, 0.7373, 0.2735], ["O", "2i", 0.4742, 0.8654, 0.7093]], "relaxed_in": "r²SCAN+U+rVV10 (U = 2.3 eV on Co)", "starting_structure": "a measured one from the Crystallography Open Database"}, "values": {"curie_temperature_K": null}, "ground_state": {"method": "r²SCAN+U+rVV10", "program": "dft", "energy_above_hull_meV_per_atom": 98, "magnetic_order": "ferromagnetic", "kind_of_order_is_decided_in_this_method": false}, "notes_on_the_results": {"notes": ["The fit is too poor for any of the figures below to be given as a value. Such a misfit comes from couplings of more than two spins, from orbitals that are filled differently in different orders, or from longer couplings than could be fitted.", "They are fitted to E = −Σ J e·e over pairs of unit vectors, so a positive J favours parallel spins. There are 4 couplings, out to 9.9 Å, which take in those of longer bonds. Of the couplings, 3 are too small to tell from none, and taken as none. The fit misses the energies by 0.04 meV per spin, where those energies span 0.13 meV per spin. The spins are Co 3.0 μB, by the orders' net moments.", "The chief couplings in meV, each with the first atom's number of such neighbours: Co–Co −0.03 (2 at 9.32 Å).", "All of one atom's couplings add up to: Co −0.07 meV.", "Cooled in UppASD, the model ends in a spiral or canted state, 0.07 meV per spin below this order. In that state the Co–Co pairs at 9.32 Å that are parallel in this order have a mean cosine of −1.00. The gain is under twice what the fit misses its own energies by, so it doesn't show which state is really lower.", "In a classical Monte Carlo (UppASD) the cooled state orders at 0.01 K, against 0.26 K in mean field. That state isn't the collinear order that was calculated. Its couplings of over a twentieth of the strongest join the spins only into chains. The Monte Carlo's figure then rests on what little holds the order together, and on the shape of the sample that was simulated, so it isn't given as a value. Whether and where the real crystal orders would also depend on quantum fluctuations and on the anisotropy, which is left out. The Curie–Weiss temperature is −0.26 K.", "The remaining notes are on the crystal's structure and ground state.", "Its volume ends 5% smaller and its cell's b ends 6% shorter than in the measured structure from which it began. The calculation leaves out thermal and zero-point expansion.", "The lowest calculated mixture of competing phases rests on the fitted energy of Co, with which that metal's compounds are usually off by 0.1 eV for each of its atoms, and seldom by over 0.3. Alloys and other metal-rich compounds of Co are left out in r²SCAN+U+rVV10, and one of them might lower the mixture.", "The magnetic order is undecided, since the lowest states are too close to rank with confidence."]}, "run_times": {"this_property": ["r²SCAN+U+rVV10 single point, 14 runs (126 atoms, 12 k-points, spin-polarised): 25 to 44 s each on 16 vCPUs (AMD EPYC), summing to 7.9 min.", "UppASD, classical Heisenberg Monte Carlo temperature scan with the model's ground state (1 spin and 1 coupling per cell, supercells of some thousands of spins): 32 s on 16 vCPUs (AMD EPYC).", "Together these used 2.2 vCPU-hours."]}}